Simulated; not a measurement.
{"formula": "SnS", "space_group": "P2_12_12_1", "property": "band gap under pressure", "method": {"name": "r²SCAN+rVV10, from cells of slightly less and more volume with the shape and atoms relaxed, at 0 K", "program": "dft", "known_error": "In our tests of r²SCAN on nine mostly stiff crystals without moments, the gap's dE/d ln V was on average 1.0 eV from the measured one and its dE/dP 7 meV per GPa, though a soft crystal's error per GPa can be many times that."}, "notes": ["The slopes leave out spin–orbit coupling, which can change them.", "The remaining notes are on the crystal's structure and ground state.", "The gap in r²SCAN+rVV10 is typically 20 to 30% too narrow, by our tests."], "values": {"gap_slope_with_pressure_meV_per_GPa": -77.2, "gap_slope_with_log_volume_eV": 1.76, "least_direct_gap_slope_with_log_volume_eV": 1.8, "hydrostatic_bulk_modulus_GPa": 22.8}, "measured": ["Measured on SnS (gamma): bulk modulus 86 GPa.", "Measured on SnS (Pnma): bulk modulus 36.6 GPa (synchrotron powder XRD under pressure)."], "structure": {"cell": {"a": 5.95, "b": 6.033, "c": 11.292}, "sites": [["Sn", "4a", 0.2139, 0.0031, 0.0282], ["Sn", "4a", 0.2376, 0.4336, 0.7246], ["S", "4a", 0.146, 0.405, 0.9539], ["S", "4a", 0.163, 0.1452, 0.2512]], "relaxed_in": "r²SCAN+rVV10", "starting_structure": "a calculated one from the Alexandria database"}, "ground_state": {"method": "r²SCAN+rVV10", "program": "dft", "energy_above_hull_meV_per_atom": 24, "band_gap_eV": 1.49, "band_gap_with_spin_orbit_eV": 1.43, "magnetic_order": "none"}, "notes_on_the_results": {"notes": ["With 2% less and more volume (steps of 0.02 in ln V), and the shape and atoms relaxed, the pressure changes by +0.49 and −0.43 GPa, which is a bulk modulus of 22.8 GPa. Each 1% of volume changes a by 0.24%, b by 0.30% and c by 0.46%.", "The r²SCAN+rVV10 gap changes by −33 meV when squeezed and by +38 meV when stretched, so dE/d ln V is 1.76 eV and dE/dP is −77.2 meV per GPa.", "The least direct gap changes by −36 meV when squeezed and by +36 meV when stretched, so its dE/d ln V is 1.80 eV and its dE/dP is −79.0 meV per GPa.", "The remaining notes are on the crystal's structure and ground state.", "The crystal lies 24 meV per atom above another structure of this formula, a measured one (COD 8104281) in space group Pnma."]}, "run_times": {"this_property": ["r²SCAN+rVV10 relaxation in a fixed cell, 6 runs (16 atoms, 100 k-points): from 12 s (3 steps) to 26 s (5 steps) on 16 vCPUs (AMD EPYC), summing to 1.9 min.", "r²SCAN+rVV10 single point with band energies, 3 runs (16 atoms, 24 k-points, bands at 33 k-points): 7 to 15 s each on 16 vCPUs, summing to 31 s.", "Together these used 38 vCPU-minutes."]}}